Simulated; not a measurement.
{"formula": "Y5Mg4Zr", "space_group": "P4/mmm", "property": "Bader charges", "method": {"name": "r²SCAN, with Bader's analysis of the density", "program": "our DFT code", "known_error": "In our tests on over 100 crystals, our DFT code's and VASP's mean charges of an element differed by 0.01 e in the median, and by about 0.3 e at most, in perchlorates, where our DFT code's match a calculation with all the electrons."}, "notes": ["Sites are numbered by element in the order of the structure's list, and are given only where an element's atoms differ by 0.05 e or more.", "A Bader charge is not an oxidation state: in a salt it's usually smaller, and in an alloy it also counts how the atoms share the space.", "Our own script averages the atoms' charges, and gives any maximum of the density on a bond between two like atoms of a non-metal or metalloid to those atoms.", "The remaining notes are on the crystal's structure and ground state.", "r²SCAN can give a metal moments that are too large, or that the real one lacks, and can choose the wrong order."], "caution": "Some of these results are doubtful; see the notes after them.", "values": {"mean_charges_e": null}, "structure": {"cell": {"a": 3.672, "c": 20.656}, "sites": [["Y", "1a", 0, 0, 0], ["Y", "2g", 0, 0, 0.1941], ["Y", "2g", 0, 0, 0.3964], ["Mg", "2h", 0.5, 0.5, 0.0973], ["Mg", "2h", 0.5, 0.5, 0.2934], ["Zr", "1d", 0.5, 0.5, 0.5]], "relaxed_in": "r²SCAN", "starting_structure": "a calculated one from the Alexandria database"}, "ground_state": {"method": "r²SCAN", "program": "our DFT code", "energy_above_hull_meV_per_atom": 40, "magnetic_order": "ferrimagnetic"}, "notes_on_the_results": {"notes": ["A run for this analysis departs from the ground state's: a moment differs by 0.21 μB. So one of the two isn't converged, or they are in different states. For that reason its figures, which follow, don't count as the crystal's values.", "Bader charges, in e, as each element's mean: Y +0.99, Mg −0.91 and Zr −1.33.", "Where an element's atoms differ, their charges by site are: Y1 +0.95, Y2 +0.98, Y3 +1.04, Mg1 −0.96 and Mg2 −0.86.", "The atoms' regions have mean volumes, in Å³, of: Y 23.2, Mg 30.7 and Zr 39.5."]}, "run_times": {"this_property": ["Our DFT code, r²SCAN single point with Bader charges (20 atoms, 200 k-points, spin-polarised): 1.9 min on 16 vCPUs (AMD EPYC)."]}}